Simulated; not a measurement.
{"formula": "SrV2O(PO4)2", "space_group": "Pnma", "property": "orbital make-up of the electronic states", "method": {"name": "r²SCAN+U (U = 1 eV on V), with Löwdin's projections of the states", "program": "our DFT code", "known_error": "In our tests on eleven compounds of Cr to Ni, VASP's U, which acts on other orbitals than our DFT code's, gave the d states 1 to 9 points more of the valence edge, in one made the lowest empty state another band's, and moved the d states' centre up by up to 0.4 eV and the anion's p down by up to 0.6 in the five where those were compared, while another choice of orbitals often changes a share by 10 to 60% of itself."}, "notes": ["Our DFT code projects the states on free atoms' orbitals, made orthogonal by Löwdin's method, and our own script averages over energy, so counts and shares are approximate.", "A shell's centre is the mean energy of the middle 80% of its filled states, over all its element's atoms, and its marks are the means around their 10% and 90% points. Its count includes its share of the bonds, so a formally empty shell has one too.", "What a shell has below the lowest energy that is counted, as in the 2s bands of N, O and F, is left out, so its count can be short.", "Energies are from the valence-band top, and states are counted down to −12 eV. A shell may have gaps between its marks, so its centre is a mean and needn't be a level. Weight in a distant band can pull a mark far out, and the centre too.", "The U lowers the filled states of the shell that it acts on and raises the empty ones, so these figures depend on its size.", "The shares of the highest filled and the lowest empty state are means over any states that are degenerate with them. Those within 0.3 eV can differ, since a flatter band nearby can outweigh that state.", "The rest of the states lies in shells that aren't named, such as most elements' outer s, or in no orbital, as between the atoms. Most metals' empty p shells aren't projected on, so their neighbours' counts and shares take in part of that weight.", "The empty d shell of Sr is projected on for the shares, and not for the counts.", "The d shell of Sr is wide enough to take in part of the neighbours' states, so its weight in the filled states can be too high.", "The remaining notes are on the crystal's structure and ground state.", "In our tests on oxides, the gap in r²SCAN with a U missed measured ones by 0.5 eV on average, and was about as often too wide as too narrow.", "r²SCAN+U can choose the wrong magnetic order, or give one to a crystal that really has none."], "caution": "The crystal's structure or ground state is in some doubt; see the notes after the results.", "values": {"filled_shells": {"V 3d": {"electrons_per_atom": 3.1, "centre_eV": -2.58, "lower_mark_eV": -6.7, "upper_mark_eV": -0.4}, "P 3p": {"electrons_per_atom": 1.0, "centre_eV": -7.26, "lower_mark_eV": -8.1, "upper_mark_eV": -4.7}, "O 2p": {"electrons_per_atom": 5.1, "centre_eV": -4.9, "lower_mark_eV": -8.1, "upper_mark_eV": -2.8}}, "shares_within_0.3_eV_of_the_valence_band_top_percent": {"V 3d": 74, "O 2p": 24, "the rest": 2}, "shares_within_0.3_eV_of_the_conduction_band_bottom_percent": {"V 3d": 90, "O 2p": 8, "P 3p": 1, "the rest": 1}, "shares_of_the_highest_filled_state_percent": {"V 3d": 70, "O 2p": 28, "the rest": 1}, "shares_of_the_lowest_empty_state_percent": {"V 3d": 90, "O 2p": 9, "the rest": 1}, "other_spins_edge_below_the_valence_band_top_eV": 2.22, "other_spins_edge_above_the_conduction_band_bottom_eV": 1.24, "top_and_bottom_have_opposite_spins": false}, "structure": {"cell": {"a": 14.227, "b": 6.569, "c": 7.538}, "sites": [["Sr", "4c", 0.2189, 0.25, 0.1227], ["V", "4a", 0, 0, 0], ["V", "4c", 0.1169, 0.25, 0.6551], ["P", "4c", 0.3099, 0.25, 0.6111], ["P", "4c", 0.4386, 0.25, 0.1461], ["O", "4c", 0.0126, 0.25, 0.4975], ["O", "4c", 0.0551, 0.25, 0.8759], ["O", "4c", 0.2339, 0.25, 0.4656], ["O", "4c", 0.2508, 0.25, 0.7822], ["O", "4c", 0.4902, 0.25, 0.3283], ["O", "8d", 0.1262, 0.5638, 0.6393], ["O", "8d", 0.1264, 0.5611, 0.1014]], "relaxed_in": "r²SCAN+U (U = 1 eV on V)", "starting_structure": "a measured one from the Crystallography Open Database"}, "ground_state": {"method": "r²SCAN+U", "program": "our DFT code", "energy_above_hull_meV_per_atom": 0, "magnetic_order": "ferromagnetic", "kind_of_order_is_decided_in_this_method": false}, "notes_on_the_results": {"notes": ["The remaining notes are on the crystal's structure and ground state.", "The magnetic order is undecided, since the lowest states are too close to rank with confidence.", "The electrons with a U may settle in several states, and this is the lowest that a search found in this cell."]}, "run_times": {"this_property": ["Our DFT code, r²SCAN+U single point with density of states, 2 runs (56 atoms, 60 k-points, 288-point k-mesh for the density of states, spin-polarised): 5.1 to 6.2 min each on 16 vCPUs (AMD EPYC).", "Of these, the runs added for the analysis of the shells (methods run: r²SCAN+U) used 82 vCPU-minutes.", "Of these, the runs added for the analysis of the band edges (methods run: r²SCAN+U) used 98 vCPU-minutes.", "A calculation may also rest on runs that weren't added for it."]}}